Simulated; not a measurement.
{"series": "Exchange of OiPr in M(OiPr)3 with HF, in the gas", "what_changes": "the central atom, M", "about": "These values are gathered from the members' own records, and the series may have further members that aren't given here. A pair of members is compared in the methods that have both. The methods disagree on it if two put it in opposite orders, each by more than any stated margin, and it's otherwise too close to tell if one is within that margin. Signs are counted likewise. A percentage is null where the mean size is within the margin. Agreement between methods doesn't show that they're right.", "quantities": [{"quantity": "the reaction's enthalpy at 298 K, in kJ/mol", "methods_and_checks": ["Single points, in Gaussian bases, on PBE0-D3(BJ) structures, with shared vibrational and spin–orbit terms. CCSD(T) is in a triple-zeta basis, with MP2's correction to quadruple zeta. A member may never have been made. The check that follows covers only the members that are marked as within it. On 30 measured exchange enthalpies (nearly all the mean, per ligand, of replacing all of a centre's halides, methyls or hydrides with HF or water), ωB97M-V is off by a mean of 5 kJ/mol (11%), and passes the marks that were set beforehand."], "members": [{"member": "B(OiPr)3", "ωB97M-V": -10.1, "PBE0-D3(BJ)": -11.2, "r²SCAN-D4": -14.4, "ωB97M(2)": -8.6, "CCSD(T)": -6.8}, {"member": "Al(OiPr)3", "ωB97M-V": -42.2, "PBE0-D3(BJ)": -41.7, "r²SCAN-D4": -45.2, "ωB97M(2)": -42.6, "CCSD(T)": -42.7}, {"member": "In(OiPr)3", "ωB97M-V": -24.7, "PBE0-D3(BJ)": -24.2, "r²SCAN-D4": -27.4, "ωB97M(2)": -20.9, "CCSD(T)": -14.6}], "agreement": {"margin": 4.0, "all methods": {"on_each_member's_sign": {"agree": 3, "disagree": 0}, "on_each_pair's_order": {"agree": 3, "disagree": 0}}, "PBE0-D3(BJ) against ωB97M-V": {"on_each_member's_sign": {"agree": 3, "disagree": 0}, "on_each_pair's_order": {"agree": 3, "disagree": 0}, "mean_difference": -0.0333, "mean_absolute_difference_as_percent_of_the_mean_size": 2.7, "mean_absolute_difference_in_changes_between_members_as_percent_of_their_mean_size": 5.0}, "r²SCAN-D4 against ωB97M-V": {"on_each_member's_sign": {"agree": 3, "disagree": 0}, "on_each_pair's_order": {"agree": 3, "disagree": 0}, "mean_difference": -3.33, "mean_absolute_difference_as_percent_of_the_mean_size": 13.0, "mean_absolute_difference_in_changes_between_members_as_percent_of_their_mean_size": 5.0}, "ωB97M(2) against ωB97M-V": {"on_each_member's_sign": {"agree": 3, "disagree": 0}, "on_each_pair's_order": {"agree": 3, "disagree": 0}, "mean_difference": 1.63, "mean_absolute_difference_as_percent_of_the_mean_size": 7.4, "mean_absolute_difference_in_changes_between_members_as_percent_of_their_mean_size": 13.1}, "CCSD(T) against ωB97M-V": {"on_each_member's_sign": {"agree": 3, "disagree": 0}, "on_each_pair's_order": {"agree": 3, "disagree": 0}, "mean_difference": 4.3, "mean_absolute_difference_as_percent_of_the_mean_size": 18.1, "mean_absolute_difference_in_changes_between_members_as_percent_of_their_mean_size": 33.0}}}]}